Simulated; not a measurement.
{"material": "amorphous SiO₂/largely crystalline HfO₂ with an oxide layer of 75% Ce and 25% Tc", "family": "dipole layers between amorphous silica and largely crystalline hafnia", "design": {"dopant": "Ce", "codopant": "Tc", "share": 25}, "added_cations_1e14_per_cm2": {"Ce": 5.44, "Tc": 1.81}, "method": "Learned potentials made this structure. NEP89 quenched the two films, and PET-MAD relaxed them, and then, with every mass set to 25 u, melted the middle of the stack at 5000 K, held it at 3200 K for 4.5 ps, cooled it to 1400 K in 9 ps and then to 100 K, and relaxed it. r²SCAN at 500 eV (PAW, Γ point, dipole correction) then relaxed it for up to 12 steps, towards 0.12 eV/Å. Atoms tagged 0 stayed where the potentials put them, and those tagged 2 moved as one body. The undoped stacks' and crystalline oxides' values were calculated beforehand in the DFT code, with the same PAW files. A threshold shift is the vacuum step of a blank, which is the same stack with a layer of HfO₂, less this stack's. In trials with Tc alone, no chain of bonds joined the silica to the hafnia in 8 of 11 cells. The shift of such a cell is that of two separate faces with the oxide between them, and not of a bonded gate stack.", "check_against_measurements": "This method missed its check: for six elements, differences between mean shifts were 0.32 V off, where 0.25 was allowed and predicting no change gives 0.44. That supports a large change's direction, and not its size. The other quantities are unchecked. No measured shift was compared for Ce. No measured shift was compared for Tc.", "limits": "There is no silicon channel, gate metal or fixed charge, and the layer was put at the interface by hand. The potentials have no explicit long-range electrostatics. PET-MAD's energies favour large dipoles more than r²SCAN's do, so it probably exaggerates differences between layers. The slab's free faces can set its gap. The melt's height is fixed by an assumed volume for each oxide, which the added thickness mostly repeats.", "note": "This is one small glass. Its step scatters from glass to glass by 0.6 to 1.2 V, depending on the layer, so only the mean of many is a prediction. A state's shares are as the DFT code divides it among the atoms, and another division would give other shares.", "zero_of_the_shifts": "The blank only adds HfO₂ to HfO₂, which should shift nothing, yet its vacuum step lies 0.26 ± 0.05 V from that of the stack with no layer, for an unknown cause. So the zero of these shifts is unsure by about that much, and those from the blank were mostly more negative than the measured ones.", "threshold_shift_of_all_cells_V": {"mean": -0.52, "standard_error": 0.061, "cells": 114, "mean_from_the_stack_with_no_layer": -0.253}, "left_out_of_the_mean_because": "the gap was under 0.2 eV", "r2SCAN": {"vacuum_step_hafnia_less_silica_eV": -0.215, "slab_gap_eV": 0.092, "highest_filled_state_shares": {"O": 0.94, "Si": 0.0, "Hf": 0.05, "Tc": 0.0, "Ce": 0.02}, "lowest_empty_state_shares": {"O": 0.36, "Si": 0.01, "Hf": 0.0, "Tc": 0.36, "Ce": 0.27}, "threshold_shift_V": -0.519, "largest_force_left_eV_per_angstrom": 0.119, "dopants": {"Ce": {"effective_coordination_number": 5.17, "oxygen_bond_angstrom": 2.233, "share_of_its_oxygens_on_Si": 0.5, "share_of_its_oxygens_on_Hf": 0.5}, "Tc": {"effective_coordination_number": 4.57, "oxygen_bond_angstrom": 1.779, "share_of_its_oxygens_on_Si": 0.3, "share_of_its_oxygens_on_Hf": 0.3}}, "Si_O_Si_bridges": 37, "oxygens_on_one_Si": 22, "O_O_bonds": 0}, "structure_from_the_learned_potentials": {"cell_angstrom": [10.5, 10.5, 30.0], "elements": "O O Si O O O O O O O Si O O O Si Si O O Si Si O O Si Si O O Si O Si Si O Si Si Si Si Si O Si Si O Si O Si O O O O O Si O O O O O O Si O O O O O O O Si O O Si O O O O O O Hf Hf Hf O O O Hf O O O O O Hf O O O Hf Hf Hf O O O Hf O O O O O Hf O O O O O O O Hf O O O O Hf O Hf O O Hf Hf O O O Hf O O O O O Hf O Hf Hf Hf Hf O Hf O O O Hf O Hf O O O Tc O O O Ce Ce O Tc O O O O Ce O O O O Ce O O O Ce O Ce", "tags": "101000101101001011110110100000111000111111111010111100001000001000010111221122212111221111121222212112122121221211111212211122222221111211122221111111111111111111111111111", "positions_angstrom": [[8.934, 8.92, 9.895], [10.096, 2.97, 5.931], [10.349, 9.321, 10.688], [10.276, 7.886, 8.054], [8.275, 9.634, 7.41], [0.673, 5.413, 7.172], [8.371, 5.067, 10.184], [6.567, 9.819, 5.265], [1.274, 6.108, 9.527], [2.988, 9.629, 12.762], [7.968, 6.648, 6.28], [3.637, 7.433, 11.31], [10.433, 0.871, 7.475], [6.603, 4.826, 8.272], [5.108, 6.819, 11.542], [10.237, 1.318, 5.92], [0.659, 4.427, 17.644], [9.505, 10.441, 14.715], [9.741, 10.159, 16.308], [1.568, 4.914, 10.596], [8.426, 7.992, 5.424], [2.364, 2.715, 16.078], [4.917, 5.923, 14.099], [3.906, 7.888, 7.83], [1.766, 5.484, 12.089], [9.047, 0.356, 5.296], [1.273, 0.52, 8.306], [5.052, 3.951, 6.45], [8.095, 9.594, 5.798], [8.754, 8.41, 8.362], [6.294, 3.574, 10.562], [6.452, 8.378, 13.761], [3.134, 2.464, 9.593], [2.573, 0.771, 5.766], [4.541, 2.48, 6.901], [5.128, 10.182, 5.931], [5.735, 9.468, 14.683], [8.85, 10.231, 13.256], [1.796, 5.548, 17.832], [5.092, 5.535, 12.527], [6.777, 4.963, 9.856], [5.81, 8.193, 12.209], [5.888, 2.686, 17.918], [2.834, 3.965, 10.144], [0.263, 3.953, 10.675], [2.347, 10.496, 7.202], [9.492, 2.819, 16.746], [4.578, 6.407, 7.681], [9.362, 3.794, 9.938], [7.981, 1.045, 12.848], [5.996, 6.316, 10.295], [6.084, 0.924, 11.099], [7.896, 7.128, 7.849], [5.435, 1.147, 6.613], [3.135, 2.264, 6.105], [9.962, 4.317, 6.893], [1.717, 8.898, 14.81], [4.354, 2.448, 8.507], [2.32, 7.533, 7.591], [6.473, 6.124, 5.922], [8.878, 5.3, 6.169], [1.109, 0.936, 5.085], [4.13, 8.767, 9.187], [0.96, 6.769, 8.066], [9.624, 3.639, 8.34], [4.681, 8.892, 6.816], [5.628, 5.337, 7.073], [1.786, 1.951, 8.855], [3.78, 10.468, 5.007], [6.433, 3.022, 13.041], [9.893, 10.178, 12.003], [0.866, 10.102, 9.611], [5.813, 5.74, 22.983], [7.068, 2.238, 24.564], [3.313, 4.136, 19.807], [6.048, 2.288, 20.843], [8.536, 5.742, 23.169], [5.814, 2.239, 22.982], [5.776, 0.489, 24.939], [4.11, 2.751, 15.342], [5.774, 7.495, 24.938], [9.888, 3.87, 21.336], [3.181, 10.401, 16.028], [7.26, 0.609, 20.952], [0.521, 3.991, 24.93], [9.652, 7.49, 23.457], [4.437, 8.5, 20.681], [1.878, 5.823, 19.466], [3.285, 4.854, 17.68], [0.45, 9.345, 20.769], [1.883, 8.793, 17.002], [7.07, 9.237, 24.564], [9.843, 0.506, 21.289], [3.288, 2.241, 23.178], [5.816, 9.236, 22.981], [9.651, 3.99, 23.456], [0.522, 0.49, 24.931], [6.572, 7.826, 16.908], [8.538, 9.24, 23.17], [4.653, 3.888, 21.4], [4.818, 2.776, 19.154], [4.4, 7.493, 23.468], [1.854, 0.418, 20.988], [8.218, 7.489, 24.987], [2.963, 3.991, 24.991], [6.936, 9.408, 19.0], [5.775, 3.993, 24.939], [1.877, 3.975, 21.193], [8.215, 3.99, 24.983], [1.813, 9.239, 24.564], [2.037, 2.508, 19.126], [0.521, 7.49, 24.931], [10.36, 7.488, 21.376], [4.412, 0.131, 18.446], [6.295, 5.66, 20.796], [5.368, 1.867, 16.611], [8.497, 0.499, 19.297], [0.564, 5.734, 22.974], [6.337, 4.144, 17.426], [1.814, 5.738, 24.563], [7.07, 5.74, 24.564], [7.104, 1.979, 18.731], [4.675, 0.607, 21.309], [6.962, 6.228, 18.926], [9.651, 0.491, 23.458], [3.286, 9.243, 23.178], [2.962, 0.491, 24.993], [3.287, 5.742, 23.177], [0.561, 2.238, 22.976], [8.217, 0.489, 24.986], [4.402, 0.491, 23.47], [3.931, 8.127, 17.26], [0.874, 2.368, 17.4], [3.436, 10.078, 20.008], [6.298, 9.203, 20.904], [4.402, 3.993, 23.467], [9.996, 1.969, 19.155], [0.741, 2.233, 20.809], [1.279, 1.016, 14.054], [0.563, 9.236, 22.976], [8.534, 2.24, 23.17], [1.815, 2.24, 24.562], [2.96, 7.491, 24.992], [0.377, 5.562, 20.835], [1.57, 6.847, 16.962], [1.791, 9.087, 19.1], [7.968, 8.861, 13.384], [2.572, 0.031, 14.318], [4.8, 4.615, 15.025], [10.182, 8.612, 16.633], [7.204, 3.914, 20.671], [5.215, 6.243, 17.566], [4.204, 9.851, 10.942], [6.239, 6.866, 14.396], [7.042, 2.215, 11.706], [0.634, 0.367, 16.844], [7.076, 7.459, 21.284], [0.683, 8.121, 11.347], [8.622, 2.524, 10.706], [8.748, 4.226, 18.035], [3.92, 1.323, 13.977], [3.475, 1.316, 10.688], [4.623, 5.78, 19.699], [3.581, 6.818, 14.24], [8.543, 7.615, 18.064], [8.432, 0.005, 17.188], [9.54, 9.262, 19.389], [8.668, 5.932, 16.856], [5.541, 9.736, 16.921], [9.551, 5.879, 19.351], [1.986, 7.416, 12.92]]}, "structure_after_r2SCAN": {"cell_angstrom": [10.5, 10.5, 30.0], "elements": "O O Si O O O O O O O Si O O O Si Si O O Si Si O O Si Si O O Si O Si Si O Si Si Si Si Si O Si Si O Si O Si O O O O O Si O O O O O O Si O O O O O O O Si O O Si O O O O O O Hf Hf Hf O O O Hf O O O O O Hf O O O Hf Hf Hf O O O Hf O O O O O Hf O O O O O O O Hf O O O O Hf O Hf O O Hf Hf O O O Hf O O O O O Hf O Hf Hf Hf Hf O Hf O O O Hf O Hf O O O Tc O O O Ce Ce O Tc O O O O Ce O O O O Ce O O O Ce O Ce", "tags": "101000101101001011110110100000111000111111111010111100001000001000010111221122212111221111121222212112122121221211111212211122222221111211122221111111111111111111111111111", "positions_angstrom": [[8.928, 8.93, 9.891], [10.096, 2.97, 5.931], [10.35, 9.347, 10.666], [10.276, 7.886, 8.054], [8.275, 9.634, 7.41], [0.673, 5.413, 7.172], [8.452, 5.164, 10.128], [6.567, 9.819, 5.265], [1.286, 6.136, 9.529], [2.943, 9.752, 12.53], [7.968, 6.648, 6.28], [3.75, 7.529, 11.282], [10.433, 0.871, 7.475], [6.603, 4.826, 8.272], [5.244, 6.974, 11.472], [10.237, 1.318, 5.92], [0.966, 4.912, 17.247], [9.712, 10.693, 14.591], [10.033, 10.575, 16.206], [1.618, 4.957, 10.596], [8.426, 7.992, 5.424], [2.662, 3.061, 15.754], [5.042, 6.089, 14.01], [3.906, 7.888, 7.83], [1.911, 5.552, 12.057], [9.047, 0.356, 5.296], [1.273, 0.52, 8.306], [5.052, 3.951, 6.45], [8.095, 9.594, 5.798], [8.754, 8.41, 8.362], [6.374, 3.76, 10.655], [6.52, 8.61, 13.712], [3.127, 2.484, 9.576], [2.573, 0.771, 5.766], [4.541, 2.48, 6.901], [5.128, 10.182, 5.931], [5.746, 9.763, 14.466], [8.967, 10.4, 13.213], [2.098, 6.01, 17.54], [5.3, 5.703, 12.454], [6.858, 5.096, 9.827], [5.946, 8.348, 12.124], [6.13, 3.137, 17.648], [2.853, 3.992, 10.103], [0.298, 4.011, 10.698], [2.347, 10.496, 7.202], [9.81, 3.24, 16.422], [4.578, 6.407, 7.681], [9.412, 3.855, 9.934], [8.024, 1.201, 12.804], [6.112, 6.482, 10.203], [6.145, 1.069, 10.979], [7.896, 7.128, 7.849], [5.435, 1.147, 6.613], [3.135, 2.264, 6.105], [9.962, 4.317, 6.893], [1.941, 9.213, 14.668], [4.354, 2.448, 8.507], [2.32, 7.533, 7.591], [6.473, 6.124, 5.922], [8.878, 5.3, 6.169], [1.109, 0.936, 5.085], [4.141, 8.794, 9.163], [0.96, 6.769, 8.066], [9.624, 3.639, 8.34], [4.681, 8.892, 6.816], [5.628, 5.337, 7.073], [1.777, 1.955, 8.858], [3.78, 10.468, 5.007], [6.275, 2.991, 13.041], [9.924, 10.318, 11.904], [0.874, 10.079, 9.579], [6.131, 6.311, 22.741], [7.386, 2.809, 24.323], [3.596, 4.655, 19.56], [6.327, 2.801, 20.611], [8.854, 6.313, 22.928], [6.132, 2.81, 22.74], [6.094, 1.06, 24.697], [4.357, 2.882, 14.996], [6.092, 8.066, 24.697], [10.192, 4.432, 21.076], [3.398, 10.866, 15.761], [7.56, 1.137, 20.742], [0.839, 4.562, 24.689], [9.97, 8.062, 23.216], [4.797, 8.939, 20.614], [2.154, 6.278, 19.171], [3.589, 5.331, 17.407], [0.691, 9.885, 20.565], [2.214, 9.256, 16.961], [7.388, 9.808, 24.323], [10.142, 1.105, 21.046], [3.606, 2.812, 22.937], [6.134, 9.807, 22.739], [9.968, 4.562, 23.215], [0.84, 1.061, 24.69], [6.877, 8.324, 16.725], [8.856, 9.811, 22.929], [4.975, 4.451, 21.139], [5.081, 3.269, 18.89], [4.718, 8.064, 23.227], [2.132, 0.948, 20.716], [8.535, 8.06, 24.746], [3.28, 4.562, 24.749], [7.068, 9.978, 18.772], [6.092, 4.564, 24.698], [2.194, 4.523, 20.976], [8.533, 4.562, 24.741], [2.131, 9.81, 24.322], [2.286, 3.085, 18.876], [0.838, 8.062, 24.69], [10.633, 8.024, 21.127], [4.392, 0.529, 18.21], [6.573, 6.137, 20.558], [5.607, 2.224, 16.387], [8.799, 1.086, 19.101], [0.882, 6.306, 22.733], [6.623, 4.549, 17.084], [2.132, 6.309, 24.321], [7.387, 6.312, 24.322], [7.345, 2.44, 18.466], [4.962, 1.147, 21.054], [7.265, 6.564, 18.654], [9.969, 1.062, 23.217], [3.604, 9.814, 22.937], [3.279, 1.062, 24.752], [3.604, 6.313, 22.935], [0.878, 2.81, 22.735], [8.535, 1.06, 24.744], [4.72, 1.062, 23.228], [4.216, 8.582, 17.064], [1.155, 2.862, 17.137], [3.723, 10.505, 19.918], [6.666, 9.683, 20.722], [4.72, 4.564, 23.226], [10.267, 2.538, 18.894], [1.029, 2.798, 20.57], [1.42, 1.269, 13.882], [0.881, 9.807, 22.735], [8.852, 2.811, 22.928], [2.133, 2.811, 24.321], [3.278, 8.062, 24.75], [0.675, 6.104, 20.584], [1.881, 7.342, 16.712], [2.058, 9.455, 18.998], [8.068, 9.053, 13.392], [2.738, 0.288, 14.108], [4.982, 4.751, 14.86], [10.492, 9.059, 16.595], [7.495, 4.405, 20.422], [5.544, 6.643, 17.308], [4.289, 9.916, 10.907], [6.288, 7.106, 14.383], [7.049, 2.319, 11.701], [0.93, 0.813, 16.662], [7.478, 7.939, 20.908], [0.636, 8.14, 11.369], [8.625, 2.61, 10.684], [9.009, 4.707, 17.673], [4.045, 1.451, 13.528], [3.493, 1.354, 10.673], [4.919, 6.299, 19.417], [3.678, 6.936, 14.14], [8.827, 8.062, 17.95], [8.72, 0.487, 17.032], [9.734, 9.807, 19.237], [8.942, 6.437, 16.574], [5.816, 10.17, 16.852], [9.896, 6.382, 19.044], [2.047, 7.506, 12.898]]}, "run_times": ["melt and quench of 2 cells with the learned potential PET-MAD, 64 runs (171 atoms): 2,659 to 7,281 s each on 4 vCPUs (AMD EPYC, Intel Xeon).", "r²SCAN relaxation, 127 runs (171 atoms): 703 to 15,956 s each on 16 vCPUs (AMD EPYC, Intel Xeon).", "HSE06 single point, 4 runs (171 atoms): 905 to 3,491 s each on 16 vCPUs (AMD EPYC, Intel Xeon).", "r²SCAN relaxation, with no result as it passed its time limit: 21,604 s on 16 vCPUs (AMD EPYC)."]}